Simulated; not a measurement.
{"formula": "Y2Cu3ZnGa4", "space_group": "P-4m2", "property": "orbital make-up of the electronic states", "method": {"name": "r²SCAN, with Löwdin's projections of the states", "program": "our DFT code", "known_error": "In our tests on 61 crystals, our DFT code and VASP agreed within 0.05 eV on a centre and 1 point on a share nine times in ten, but another choice of orbitals often changes a share by 10 to 60% of itself, and typically moves a centre by 0.1 eV, or by 0.3 for an early metal's d and 0.7 for a metal's p."}, "notes": ["Our DFT code projects the states on free atoms' orbitals, made orthogonal by Löwdin's method, and our own script averages over energy, so counts and shares are approximate.", "A shell's centre is the mean energy of the middle 80% of its filled states, over all its element's atoms, and its marks are the means around their 10% and 90% points. Its count includes its share of the bonds, so a formally empty shell has one too.", "In our tests against measurement (in arXiv:1505.05245 and arXiv:2007.11150), r²SCAN put the d states of Zn and Cd 1.6 to 3.2 eV too high.", "Energies are from the Fermi level, and states are counted down to −12 eV, or −17 for Y 4d, Zn 3d, Ga 4s and Ga 4p. A shell may have gaps between its marks, so its centre is a mean and needn't be a level. Weight in a distant band can pull a mark far out, and the centre too.", "Densities of states are of both spins, and are converged to about 5%, except beside narrow peaks and in dips. Those at the Fermi level are averaged over about 0.1 eV, so beside a steep edge they take in its tail.", "The rest of the states lies in shells that aren't named, such as most elements' outer s, or in no orbital, as between the atoms. Most metals' empty p shells aren't projected on, so their neighbours' counts and shares take in part of that weight.", "The d shell of Y is wide enough to take in part of the neighbours' states, so its weight in the filled states and at the Fermi level can be too high."], "structure": {"cell": {"a": 4.086, "c": 10.2}, "sites": [["Y", "2g", 0, 0.5, 0.2513], ["Cu", "1a", 0, 0, 0], ["Cu", "2g", 0, 0.5, 0.6313], ["Zn", "1b", 0.5, 0.5, 0], ["Ga", "1c", 0.5, 0.5, 0.5], ["Ga", "1d", 0, 0, 0.5], ["Ga", "2g", 0, 0.5, 0.8618]], "relaxed_in": "r²SCAN", "starting_structure": "a calculated one from the Alexandria database"}, "values": {"filled_shells": {"Y 4d": {"electrons_per_atom": 2.1, "centre_eV": -2.3, "lower_mark_eV": -6.8, "upper_mark_eV": -0.3}, "Cu 3d": {"electrons_per_atom": 9.7, "centre_eV": -3.45, "lower_mark_eV": -4.2, "upper_mark_eV": -2.5}, "Zn 3d": {"electrons_per_atom": 9.9, "centre_eV": -7.52, "lower_mark_eV": -8.0, "upper_mark_eV": -7.0}, "Ga 4s": {"electrons_per_atom": 1.2, "centre_eV": -6.7, "lower_mark_eV": -9.3, "upper_mark_eV": -2.1}, "Ga 4p": {"electrons_per_atom": 2.7, "centre_eV": -2.84, "lower_mark_eV": -6.9, "upper_mark_eV": -0.6}}, "states_at_the_fermi_level_per_eV_per_atom": 0.36, "mean_states_per_eV_per_atom_in_ranges_from_the_fermi_level": {"−1.5 to 0 eV": 0.5, "−0.3 to 0 eV": 0.41, "0 to 0.3 eV": 0.35, "0 to 1.5 eV": 0.28}, "shares_at_the_fermi_level_percent": {"Ga 4p": 39, "Y 4d": 39, "Cu 3d": 9, "Ga 4s": 4, "the rest": 8}, "states_at_the_fermi_level_per_eV_per_atom_of_its_element": {"Y 4d": 0.7, "Cu 3d": 0.11, "Zn 3d": 0.014, "Ga 4s": 0.033, "Ga 4p": 0.35}}, "ground_state": {"method": "r²SCAN", "program": "our DFT code", "energy_above_hull_meV_per_atom": 0, "magnetic_order": "none"}, "notes_on_the_results": {"notes": ["Within 1.5 eV of the Fermi level the density of states, per eV and atom and averaged over about 0.1 eV, is highest (0.58) at −1.00 eV. Within 1.5 eV of the Fermi level it is lowest (0.19) at +1.25 eV."]}, "run_times": {"this_property": ["Our DFT code, r²SCAN single point with density of states (10 atoms, 324 k-points, 1,792-point k-mesh for the density of states): 31 s on 16 vCPUs (AMD EPYC)."]}}